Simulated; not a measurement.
{"formula": "MnNi6Ir2", "space_group": "P-1", "property": "magnetic ground state among collinear orders", "method": {"name": "r²SCAN", "program": "dft", "known_error": "On metals of V to Ni other than oxides and halides in our tests, it told rightly whether a magnet has a net moment or is an antiferromagnet in 82 of 96, made strong magnets' net moments 14% too large on average, and gave moments to 13 of 22 that have no magnetic order. Its competing phases and elements may have used any of our builds. Put on one zero, their energies agreed within 0.13 meV per atom in nine of ten, but about one magnetic run in fifty ended in another state."}, "notes": ["The moments are spins alone, and a site's is that within a sphere whose radius is about 0.4 of its atom's shortest bond.", "A label such as Ni1 counts that element's sites, in the structure's order.", "The values with spin–orbit coupling rest on a further run, with no atom moved and the spins started along c. All the others leave it out.", "Moments that are too large can reverse the polarisation's sign, as they do in iron.", "In our tests r²SCAN made most magnetic metals' net moments too large, a few by over half. A weak moment can be several times too large, and even a large one may not be real."], "caution": "Some of these results are doubtful; see the notes after them.", "structure": {"cell": {"a": 4.408, "b": 4.468, "c": 5.694, "alpha": 74.99, "beta": 82.88, "gamma": 80.4}, "sites": [["Mn", "1a", 0, 0, 0], ["Ni", "2i", 0.1124, 0.5545, 0.7639], ["Ni", "2i", 0.2227, 0.1131, 0.5506], ["Ni", "2i", 0.3287, 0.6649, 0.341], ["Ir", "2i", 0.4434, 0.2278, 0.1136]], "relaxed_in": "r²SCAN", "starting_structure": "a calculated one from the Alexandria database"}, "values": {"magnetic_order": "ferromagnetic", "kind_of_order_is_decided_in_this_method": true, "net_moment_μB_per_formula_unit": 8.56, "magnetisation_T": 0.94, "site_moments_μB": {"Mn": 3.46, "Ni1": 0.83, "Ni2": 0.83, "Ni3": 0.76, "Ir": 0.31}, "spin_polarisation_at_fermi_level_percent": -42, "with_spin_orbit": {"sizes_of_spin_moments_μB": {"Mn": 3.46, "Ni": 0.79, "Ir": 0.28}, "net_spin_moment_μB_per_formula_unit": 8.42}, "without_it_on_the_same_k_points": {"sizes_of_spin_moments_μB": {"Mn": 3.46, "Ni": 0.8, "Ir": 0.3}, "net_spin_moment_μB_per_formula_unit": 8.54}, "list_of_orders": [{"order": "parallel spins", "energy_meV_per_magnetic_atom": 0}, {"order": "spins opposed in half of the Mn–Mn pairs at 4.41 Å, none at 4.47 Å and none at 5.69 Å", "energy_meV_per_magnetic_atom": 9.9}, {"order": "spins opposed in none of the Mn–Mn pairs at 4.41 Å, all at 4.47 Å and all at 5.69 Å", "energy_meV_per_magnetic_atom": 18.1}, {"order": "spins opposed in all of the Mn–Mn pairs at 4.41 Å, none at 4.47 Å and none at 5.69 Å", "energy_meV_per_magnetic_atom": 18.3}]}, "ground_state": {"method": "r²SCAN", "program": "dft", "energy_above_hull_meV_per_atom": 51}, "notes_on_the_results": {"notes": ["By their coarse meshes of k-points, the list's energies can be several meV off.", "The polarisation is averaged over about 0.1 eV, and is negative since it favours the minority spin.", "This is the lowest state found from ten collinear starts. The list's distances and energies, per Mn or Ni atom, are from rougher runs with fewer k-points, on the structure relaxed from parallel spins. With the two compared states relaxed and with the full k-points, the best other state of short period (spins opposed in none of the pairs at 4.41 Å, all at 4.47 Å and all at 5.69 Å) lies 17.5 meV per Mn or Ni atom higher. An order that turns over less often, as with two layers up and two down, or unevenly, as with one spin in four, lies closer to parallel spins, at +9.1 meV per Mn or Ni atom with the full k-points, but isn't counted as the best other state. The list leaves out further states, from +27 up.", "By our own fit to the orders' energies, the couplings compete. So a non-collinear order, which this search leaves out, is likely to be lower."]}}